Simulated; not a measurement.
{"property": "energy of a planar fault", "host": "AlSb", "host_structure": "zinc-blende", "fault": "shifted antiphase boundary on (1 1 0)", "series": ["The shifted antiphase boundary on (1 1 0) in zinc-blende crystals", "Planar faults in zinc-blende AlSb"], "definition": "The energy is the excess over the perfect crystal, for each unit of the fault's area. The two elements change places across the boundary, and one side is shifted by 1/4[1 -1 2], so that as built no like atoms bond. As it relaxed, its two sides moved 0.4 Å sideways from the ideal structure's.", "method": "r²SCAN, with plane waves and PAW, in a periodic cell of 56 atoms with no vacuum, and two boundaries in its 62 Å. The learned potential PET-MAD relaxed 4 shaken starts, and 4 in cells doubled in the plane. r²SCAN relaxed the ideal structure, the potential's lowest and a shake of the best, with the atoms and the cell's third vector free. No atom was added or removed. The plane waves faded out smoothly about a cutoff of 300 eV, with Gaussian smearing of 0.01 eV, and energies are taken to zero width. It was relaxed on 6×5×1 k-points, and its energy is on 11×8×1. The DFT code's search for lower electronic states ran on each final structure, and included magnetic ones. HSE06, PBEsol and LDA repeated it as single points on r²SCAN's structures, at 300, 300 and 300 eV. The structures were scaled by 0.997 for PBEsol and 0.989 for LDA, which brings the pure host to that functional's own volume. HSE06 took the coarser mesh, and its energies add r²SCAN's change from that to the finer one. TASK gave band edges alone. There is no spin–orbit coupling, and no vibration or temperature. Neighbours are listed out to 3.26 Å, or to 1.22 times the nearest one's distance if that is more.", "known_errors": "Boundaries of this sort haven't been checked against measurements. Cells half as long again moved 14 faults' energies by 1.2 mJ/m² (0.5%) on average, and at most by 9 (2.5%). A search with about three times the starts changed none of 19 boundaries drawn at random.", "fault_energy_mJ_per_m2": {"r2SCAN": 528, "HSE06": 513, "PBEsol": 487, "LDA": 517}, "agreement": "The methods agree on the sign. They span 41, or 8% of their mean size.", "band_edges": {"about": "These are one-electron levels of the repeated cell, with no exciton. Each shift is from the perfect crystal's edge, aligned by the atoms' potentials midway between faults, and a narrowing over the gap means that the bands overlap. r²SCAN looked for the edges at the crystal's valleys and along lines of the plane's zone, and the other functionals took its best k-points, which are in the cell's first two reciprocal vectors. A share is a level's within 4 Å of a fault's middle, where 29% of the atoms lie. A level that the fault binds weakly or repels depends on the faults' spacing. A shift away from the gap comes from the repetition, and a lone fault has none. Against 12 measured falls of an exciton's energy at stacking faults, HSE06's narrowing had a median error of 23% (0.03 eV). It was within 15% for six of seven faults in 4H-SiC and 78% too large for the (4,1) fault, and 31 to 52% too small in GaN, ZnO and GaAs. Other boundaries' levels weren't checked. Cells half as long again moved five narrowings by 0.02 eV (14%) on average, and more than doubled 3C-SiC's, which is polar.", "HSE06": {"perfect_gap_eV": 1.768, "narrowing_eV": 0.309, "last_filled_level": {"shift_eV": 0.197, "share_near_a_fault": 0.92, "k_in_the_plane": [0.0, 0.0]}, "first_empty_level": {"shift_eV": -0.112, "share_near_a_fault": 0.87, "k_in_the_plane": [0.0, 0.5]}}, "r2SCAN": {"perfect_gap_eV": 1.503, "narrowing_eV": 0.306, "last_filled_level": {"shift_eV": 0.19, "share_near_a_fault": 0.92, "k_in_the_plane": [0.0, 0.0]}, "first_empty_level": {"shift_eV": -0.116, "share_near_a_fault": 0.88, "k_in_the_plane": [0.0, 0.5]}}, "TASK": {"perfect_gap_eV": 2.155, "narrowing_eV": 0.287, "last_filled_level": {"shift_eV": 0.209, "share_near_a_fault": 0.92, "k_in_the_plane": [0.0, 0.0]}, "first_empty_level": {"shift_eV": -0.077, "share_near_a_fault": 0.5, "k_in_the_plane": [0.0, 0.111]}}, "agreement_on_the_narrowing": "The methods agree on the sign. They span 0.022, or 7% of their mean size."}, "at_the_fault_r2SCAN": {"energy_for_each_cell_of_the_plane_meV": 888.7, "area_of_that_cell_ang2": 26.99, "on_the_coarser_mesh_mJ_per_m2": 527, "expansion_along_the_normal_ang": 0.346, "nearest_inequivalent_atoms": [{"element": "Sb", "height_ang": -3.49, "neighbours_ang": "3 Al at 2.648, 1 Al at 2.670", "bader_charge_e": -1.86}, {"element": "Al", "height_ang": -3.46, "neighbours_ang": "3 Sb at 2.650, 1 Sb at 2.676", "bader_charge_e": 1.86}, {"element": "Al", "height_ang": -1.38, "neighbours_ang": "1 Sb at 2.645, 2 Sb at 2.676, 1 Sb at 2.723", "bader_charge_e": 1.8}, {"element": "Sb", "height_ang": -1.3, "neighbours_ang": "1 Al at 2.652, 2 Al at 2.676, 1 Al at 2.723", "bader_charge_e": -1.8}]}, "starts_on_the_coarser_mesh_r2SCAN": [{"start": "the ideal structure", "atoms": 56, "energy_mJ_per_m2": 527, "sideways_move_from_the_ideal_ang": 0.4, "ended": "as the one given"}, {"start": "the potential's lowest", "atoms": 56, "energy_mJ_per_m2": 527, "sideways_move_from_the_ideal_ang": 0.39}, {"start": "a shake of the best", "atoms": 56, "energy_mJ_per_m2": 527, "sideways_move_from_the_ideal_ang": 0.4}], "perfect_crystal_r2SCAN": {"space_group": "F-43m (216)", "unstrained_cell_to_which_the_indices_refer": {"a_ang": 6.178, "b_ang": 6.178, "c_ang": 6.178, "alpha": 90.0, "beta": 90.0, "gamma": 90.0}, "bulk_modulus_at_fixed_shape_and_sites_GPa": 56, "unstrained_gap_eV": 1.5, "atoms": [{"element": "Al", "neighbours_ang": "4 Sb at 2.675", "bader_charge_e": 1.84}, {"element": "Sb", "neighbours_ang": "4 Al at 2.675", "bader_charge_e": -1.84}]}, "structure_r2SCAN": {"space_group": "Pnma (62)", "cell_ang": [[4.368, 0.0, 0.0], [0.0, 6.178, 0.0], [0.0, 0.0, 61.849]], "atoms_ang": ["Al 2.184 3.288 0.745", "Sb 0.000 4.832 0.748", "Al 0.000 0.199 2.933", "Sb 2.184 1.743 2.928", "Al 2.184 3.288 5.111", "Sb 0.000 4.832 5.118", "Al 0.000 0.199 7.304", "Sb 2.184 1.743 7.293", "Al 2.184 3.293 9.471", "Sb 0.000 4.830 9.489", "Al 0.000 0.225 11.654", "Sb 2.184 1.724 11.631", "Al 2.184 3.330 13.734", "Sb 0.000 4.873 13.820", "Sb 2.184 2.849 16.413", "Al 0.000 4.393 16.500", "Sb 0.000 -0.179 18.602", "Al 2.184 1.320 18.579", "Sb 2.184 2.893 20.744", "Al 0.000 4.429 20.762", "Sb 0.000 -0.198 22.940", "Al 2.184 1.346 22.929", "Sb 2.184 2.890 25.115", "Al 0.000 4.434 25.122", "Sb 0.000 -0.199 27.305", "Al 2.184 1.346 27.301", "Sb 2.184 2.890 29.485", "Al 0.000 4.434 29.489", "Sb 0.000 -0.199 31.673", "Al 2.184 1.345 31.669", "Sb 2.184 2.890 33.853", "Al 0.000 4.434 33.857", "Sb 0.000 -0.199 36.042", "Al 2.184 1.345 36.036", "Sb 2.184 2.891 38.218", "Al 0.000 4.434 38.228", "Sb 0.000 -0.196 40.414", "Al 2.184 1.340 40.395", "Sb 2.184 2.910 42.556", "Al 0.000 4.409 42.579", "Sb 0.000 -0.240 44.745", "Al 2.184 1.304 44.658", "Al 0.000 0.241 47.424", "Sb 2.184 1.784 47.338", "Al 2.184 3.314 49.504", "Sb 0.000 4.813 49.527", "Al 0.000 0.204 51.687", "Sb 2.184 1.741 51.669", "Al 2.184 3.288 53.854", "Sb 0.000 4.832 53.865", "Al 0.000 0.199 56.047", "Sb 2.184 1.744 56.040", "Al 2.184 3.288 58.225", "Sb 0.000 4.832 58.230", "Al 0.000 0.199 60.413", "Sb 2.184 1.743 60.410"]}, "run_times": ["r²SCAN relaxation of the perfect crystal, in the DFT code (2 atoms): 8 s on 8 vCPUs (AMD EPYC).", "a search of a boundary's structures on the learned potential PET-MAD (56 atoms): 69 s on 16 vCPUs (Intel Xeon).", "r²SCAN relaxation of a fault, with single points of it and of the perfect crystal, in the DFT code (56 atoms): 497 s on 16 vCPUs (AMD EPYC 9R45).", "HSE06 single points on r²SCAN's structures, in the DFT code (56 atoms): 1,058 s on 16 vCPUs (Intel Xeon).", "PBEsol search for the perfect crystal's volume, in the DFT code (2 atoms): 4 s on 8 vCPUs (AMD EPYC).", "PBEsol single points on r²SCAN's structures, in the DFT code (56 atoms): 124 s on 16 vCPUs (AMD EPYC).", "LDA search for the perfect crystal's volume, in the DFT code (2 atoms): 4 s on 8 vCPUs (AMD EPYC).", "LDA single points on r²SCAN's structures, in the DFT code (56 atoms): 154 s on 16 vCPUs (AMD EPYC 9755).", "TASK single points on r²SCAN's structures, in the DFT code (56 atoms): 847 s on 16 vCPUs (Intel Xeon)."]}